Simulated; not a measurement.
{"formula": "K3YF6", "space_group": "P2_1/c", "property": "band gap", "method": {"name": "HSE06, without phonons or spin–orbit coupling, but for the values that name the coupling", "program": "dft"}, "notes": ["Coordinates of k are in the reciprocal axes of the conventional cell."], "structure": {"cell": {"a": 6.291, "b": 6.57, "c": 10.805, "beta": 124.17}, "sites": [["K", "2a", 0, 0, 0], ["K", "4e", 0.2224, 0.0556, 0.7426], ["Y", "2d", 0.5, 0, 0.5], ["F", "4e", 0.1706, 0.1786, 0.4496], ["F", "4e", 0.2507, 0.7328, 0.4225], ["F", "4e", 0.3965, 0.0643, 0.2751]], "relaxed_in": "r²SCAN", "starting_structure": "a calculated one from the Materials Project"}, "values": {"band_gap_eV": 8.74, "gap_type": "indirect", "valence_top_at": "zone-boundary point k = (0.5, 0, 0)", "conduction_bottom_at": "Γ", "least_direct_gap_eV": 8.84, "least_direct_gap_at": "Γ", "band_gap_with_spin_orbit_eV": 8.74}, "ground_state": {"method": "r²SCAN", "program": "dft", "energy_above_hull_meV_per_atom": 22, "band_gap_eV": 7.41, "magnetic_order": "none"}, "notes_on_the_results": {"notes": ["Spin–orbit coupling doesn't change the gap in r²SCAN on this structure, and so is taken not to change HSE06's."], "on_the_method": {"known_error": "In our tests on 19 halides to which it gave over 6 eV, HSE06 was 2 eV narrower than the measured gap on average."}}, "run_times": {"this_property": ["HSE06 single point with band energies (20 atoms, 18 k-points, bands at 6 k-points): 23 s on 16 vCPUs (AMD EPYC).", "r²SCAN+SOC single point with band energies (20 atoms, 24 k-points, with a search for the band edges over many further k-points): 23 s on 16 vCPUs (AMD EPYC).", "Together these used 12 vCPU-minutes.", "Of these, the runs added for a study of the band edges with spin–orbit coupling (methods run: r²SCAN+SOC) used 6.1 vCPU-minutes.", "A calculation may also rest on runs that weren't added for it."]}}